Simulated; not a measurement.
{"defect": "a dangling bond on O, backed by two Al", "passivant": "H", "place": "1.5 Å into the amorphous Al₂O₃ from interface 1, monolayer WSe₂ under amorphous Al₂O₃", "stack": "amorphous Al₂O₃ on monolayer WSe₂", "series": ["H on the dangling bonds in a stack of amorphous Al₂O₃ on monolayer WSe₂"], "model": "The clean cell has 220 atoms and is 13.2 × 11.4 Å in the plane. It repeats 6 Å of monolayer WSe₂ and 13 Å of amorphous Al₂O₃, with no vacuum. The periodic stack alternates unstrained monolayer WSe₂ with amorphous Al₂O₃, whose outermost O atoms are 11 Å apart, across van der Waals gaps. The oxide's faces have 2.7 H atoms per nm², in six hydroxyl groups and one water molecule that is bound to Al. The oxide was melted and quenched alone, between flat walls, on the learned potential NEP89, and then annealed on the learned potential PET-MAD, while a restraint kept the film from polarising along the normal. This one was chosen from 8 that r²SCAN+rVV10 relaxed, by their energies, gaps, built-in fields and odd coordinations. r²SCAN+rVV10 aged it by keeping whichever of 126 local disturbances lowered it, and relaxed its atoms and its period. It is one model of many possible local structures.", "method": "Plane-wave PAW DFT in our DFT code, with waves that fade out about a cutoff of 510 eV and end at 561, the one k-point (¼, ¼, ¼) and 0.01 eV of Gaussian smearing. The meta-GGA r²SCAN and the screened hybrid HSE06 each relaxed all the atoms, at a fixed lattice. In this stack r²SCAN has rVV10 and HSE06 has D3(BJ), and the others have no dispersion. In the model that corrects for periodic images, the sheet has its bulk crystal's permittivities over one layer's spacing, and a further 0.6 Å of vacuum, with smoothed edges, parts it from the insulator on each side. That width was fitted to the far atoms' potentials in 58 charged states of such stacks with glasses, and in five with h-BN. The learned potential PET-MAD, which knows no charge, relaxed 11 starts of the bare defect and 14 with the passivant, and proposed their forms. Rough neutral single points, and then the relaxed states' orbitals, suggested which charges could be stable with the Fermi level between about -1.6 and 3.0 eV on HSE06's scale below. No charge past ±4 was tried, nor past ±2 in a cell that differs from the clean one only by an O atom or an added H. r²SCAN relaxed the likeliest forms, and any that were built by rule, with the charge 0 or −1 when bare and 0 with the passivant. In each charge that the passivated one held, it also relaxed any new form among the lowest two that another learned potential found from those forms and 32 or more distortions. For the bare neutral, HSE06 also had three starts with the O pushed 0.45 Å aside. HSE06 relaxed the lowest of them, and further starts. Each charge's lowest state was then solved again with a free spin and a search for lower electronic states. A charge counts only if it stays at the defect, and its periodic images are removed by this study's own solution of Komsa and Pasquarello's model for layered dielectrics. The single points are only of the charges that HSE06 holds. So small a cell can't show a shallow level. A layer's band edges are calculated apart, in the same functional on a k-mesh, and lined up by the potential at its inner atoms. They are the bulk material's, and lack a thin layer's confinement, though a monolayer's are those of the lone sheet. A crystal's have r²SCAN's shift from spin–orbit coupling, which nothing else has, and a glass's lie in the tails of its bands. No energy has vibrations or temperature.", "known_errors": "Against 10 measured activation energies of H₂'s reaction with dangling bonds and of the H's loss, with zero-point terms, HSE06 was 0.35 eV off on average (16% of their size). That missed our marks, but beat predicting no change between like cases. The others' mean misses were: HISS 0.36 eV (17%), r²SCAN 0.39 eV (18%). At the Si and Ge of a channel, its barriers counted from H₂ in the gas were on average 0.33 eV too low (21%), and its energies to free an H atom 0.48 eV too high (18%). Some of the measured barriers count from H₂ dissolved in the oxide, which could move that first error by 0.1 eV (6%) either way. Those are all in Si, SiGe, SiC or SiO₂, and no other material's, passivant's or step's energy was checked. r²SCAN's anharmonic X–H stretches were on average 2.6% from 12 measured ones, some of them on free surfaces. That failed our check, as it did no better between like cases than predicting no change. Against 10 measured levels of dangling bonds at Si and SiC under SiO₂, HSE06 was 0.58 eV off on average (28% of the gap). That failed our check, as it did no better between like cases than predicting no change. On Si its +1/0 levels were on average 0.31 eV too low (28%), and its 0/−1 levels 0.13 eV too high (12%). On SiC those of a C adatom over a second-layer C, which may not be the measured centre, were 2.01 eV too high (62%). Against 46 measured levels of main-group defects in bulk crystals, placed in the middle of such stacks' channels, HSE06 gave a value for 43, and was 0.13 eV off on average (7% of the gap). That missed our marks, but beat predicting no change between like cases. Against 24 measured levels of transition metals placed likewise, HSE06 was 0.18 eV off on average (13% of the gap). That passed our check. Against 9 measured levels in insulators, which are less surely assigned, HSE06 gave a value for 7, and was 0.54 eV off on average (8% of the insulator's calculated gap), mostly too low. That missed our marks, but beat predicting no change between like cases. Against 36 measured valence offsets at insulators, HSE06 was 0.73 eV off on average (36% of their size), mostly too low. That missed our marks, but beat predicting no change between like cases. HSE06's isotropic hyperfine couplings were a median of 22% from 9 measured ones. That missed our marks, but beat predicting no change between like cases. A 4×4 k-mesh moved r²SCAN's formation energies of seven defects by up to 0.03 eV (about 1%) in a stack on Si that is 12 Å wide, and a Si vacancy's by 0.18 eV (about 5%) in one of 11 Å. The search for forms had one round unless the method says two, and it can miss a lower one, above all in a glass. After one round, a harder search put some charge over 0.1 eV lower in r²SCAN in 18 of 70 random defects, by 0.55 eV on average (19% of those formation energies) and up to 1.3. After two, a third round did so in 8 of 50 others, by 0.47 eV on average (23% of those formation energies) and up to 1.0. A state with fewer than two unpaired electrons had our DFT code's light search for lower electronic states, and its standard one lowered none of 180 such states. In 139 defects, VASP's r²SCAN levels on the same structures differed by 0.02 eV on average (0.8% of the first layer's HSE06 gap). In 73 cases drawn at random, a wider search from another seed found a passivated form over 0.1 eV lower in r²SCAN for 21, by up to 3.44 eV (74% of its binding energy). In 69 cases, VASP's r²SCAN binding energy on the same structures differed by 0.03 eV on average (0.5%).", "notes": ["The passivated site is the clean stack's own, which was built round this H.", "In each charge the search preferred forms in which the passivant stays as a cap on that atom. One with other bonds can be lower.", "The lone interstitial: In HSE06's charge +1 it brings the new bond O197–H221. In HSE06's charge −1 it brings the new bonds Al52–O200, Al74–H221, Al88–O153, Al88–H221 and Al100–O211.", "Bare: None of the other charges that were tried gave HSE06 a deep level in that range. This cell can't show a shallow level.", "Bare: The defect may have further levels in its own layer's wider gap, since a charge whose orbital lies in the bands of monolayer WSe₂ can't be kept on it here.", "With the passivant: No other charge was run, as no form had an orbital at the defect that could take one in that range. This cell can't show a shallow level.", "With the passivant: The defect may have further levels in its own layer's wider gap, since a charge whose orbital lies in the bands of monolayer WSe₂ can't be kept on it here."], "conventions": "Edges, levels and orbitals count from each functional's own valence edge of monolayer WSe₂, where that layer comes nearest to the bare defect, though a lone interstitial inside that layer counts from the edge at its own place. A built-in field makes that edge vary with depth, which moves any energy that changes the charge. A binding energy is what it takes to remove the passivant, and a reaction energy is negative where passivation gives energy off. An energy at an edge or at mid-gap has the Fermi level there in monolayer WSe₂, and each defect in its lowest held charge. Atoms keep their numbers in the clean stack, added ones follow those, and z runs across the layers. Each near atom is at its periodic image nearest the defect, so a bond may cross the cell's edge. An IAO charge is an atom's charge in our DFT code's intrinsic atomic orbitals.", "band_edges_eV": {"HSE06": {"monolayer WSe₂": {"valence": 0.0, "conduction": 1.75}, "amorphous Al₂O₃": {"valence": -2.39, "conduction": 3.05}}, "HISS": {"monolayer WSe₂": {"valence": 0.0, "conduction": 1.82}, "amorphous Al₂O₃": {"valence": -2.99, "conduction": 3.52}}, "TASK": {"monolayer WSe₂": {"valence": 0.0, "conduction": 1.49}, "amorphous Al₂O₃": {"valence": -1.87, "conduction": 4.24}}, "r²SCAN": {"monolayer WSe₂": {"valence": 0.0, "conduction": 1.41}, "amorphous Al₂O₃": {"valence": -1.73, "conduction": 2.56}}}, "binding_energy_eV": {"against a free H atom": {"at the valence edge": {"HSE06": 3.71, "HISS": 3.73, "r²SCAN": 3.44}, "at mid-gap": {"HSE06": 2.83, "HISS": 2.82, "r²SCAN": 2.73}, "at the conduction edge": {"HSE06": 1.96, "HISS": 1.91, "r²SCAN": 2.03}}, "against interstitial H, as found at one place 4.8 Å into the amorphous Al₂O₃": {"at the valence edge, where HSE06 gives that the charge +1": {"HSE06": 0.64, "r²SCAN": 0.63}, "at mid-gap, where HSE06 gives that the charge +1": {"HSE06": 0.64, "r²SCAN": 0.63}, "at the conduction edge, where HSE06 gives that the charge −1": {"HSE06": 0.25, "r²SCAN": 0.4}}}, "reaction_energy_at_mid-gap_eV": {"exchanging atoms with H₂ molecules": {"HSE06": -0.57, "HISS": -0.56, "r²SCAN": -0.4}}, "effect on the gap of monolayer WSe₂": {"bare, it has the charge −1 across the gap, as a fixed charge or an ionised acceptor; with the passivant, it is neutral across the gap": ["HSE06", "HISS", "r²SCAN"]}, "lowest_held_charges_as_the_Fermi_level_rises_through_that_gap": {"bare": {"HSE06": ["−1"], "HISS": ["−1"], "TASK": ["−1"], "r²SCAN": ["−1"]}, "passivated": {"HSE06": ["0"], "HISS": ["0"], "r²SCAN": ["0"]}}, "charge_transition_levels_eV": {"bare": "No deep level was found.", "passivated": "No deep level was found."}, "agreement_of_the_functionals": {"spread_of_the_binding_energy_at_mid-gap": "0.10 eV, or 4% of HSE06's binding energy", "all_give_the_reaction_with_the_elements_one_sign": true, "all_give_one_effect_on_the_gap": true}, "bare_at_mid-gap_in_HSE06": [{"charge": "−1", "net_spin_moment_mu_B": 0, "atoms": [{"atom": "O154", "bonds_angstrom": {"Al55": 1.68, "Al97": 1.723}, "bond_angles_degrees": [116.1], "iao_charge": -0.96, "iao_charge_in_the_clean_stack": -0.79}], "largest_move_of_a_host_atom_angstrom": {"within 5 Å": 0.55, "beyond": 0.17}, "included_correction_for_periodic_images_eV": 0.12}], "passivated_in_HSE06": [{"charge": "0", "net_spin_moment_mu_B": 0, "atoms": [{"atom": "O154", "bonds_angstrom": {"H214": 0.967, "Al55": 1.776, "Al97": 1.826}, "bond_angles_degrees": [116.8, 117.4, 120.4], "iao_charge": -0.79, "iao_charge_in_the_clean_stack": -0.79}, {"atom": "H214", "bonds_angstrom": {"O154": 0.967}, "iao_charge": 0.39, "iao_charge_in_the_clean_stack": 0.39}], "distances_across_the_defect_angstrom": {"O154–H214": 0.97}, "largest_move_of_a_host_atom_angstrom": {"within 5 Å": 0.01, "beyond": 0.01}, "included_correction_for_periodic_images_eV": 0.0, "near_atoms_angstrom": {"H214": [0.03, -0.07, -0.48], "O154": [-0.03, 0.07, 0.48], "Al55": [1.37, -0.22, 1.53], "Al97": [-1.69, -0.14, 1.22], "Se13": [-0.66, -0.93, -2.61], "O136": [2.86, -0.04, 0.6], "O120": [-2.42, 1.44, 0.84], "O199": [0.12, 3.01, 0.31], "O210": [0.95, -1.7, 2.35], "O182": [-2.54, -1.51, 0.83], "O198": [-1.24, -0.12, 2.96], "O132": [1.52, 1.13, 2.69], "Se27": [0.99, 1.9, -2.63], "Al54": [1.09, 2.74, 1.85], "Al109": [-1.55, 3.04, 1.08], "O151": [-0.63, 2.55, 2.51], "H215": [0.35, 3.62, -0.4], "Se24": [2.62, -0.94, -2.62], "Al83": [-0.35, -1.57, 3.61]}}], "hydrogen's_vibrations_in_r²SCAN": {"charge": "0", "stretches_with_only_that_bond's_atoms_moving_per_cm": [{"bond": "O154–H214", "length_angstrom": 0.971, "with_H": {"harmonic": 3609, "anharmonic_fundamental": 3374}, "with_D": {"harmonic": 2628, "anharmonic_fundamental": 2503}}], "harmonic_modes_of_its_H_with_all_other_atoms_held_per_cm": [290, 923, 3511], "their_zero_point_energy_eV": {"H": 0.293, "D": 0.207}}, "run_times": ["r²SCAN relaxation in our DFT code, 34 runs (219 to 221 atoms): 117 to 722 s each on 16 vCPUs (AMD EPYC, Intel Xeon).", "search of the defect's forms with the learned potential PET-MAD, 4 runs (219 to 221 atoms): 173 to 378 s each on 16 vCPUs (AMD EPYC).", "r²SCAN single point with a search for lower states in our DFT code, 5 runs (219 to 221 atoms): 331 to 462 s each on 16 vCPUs (AMD EPYC, Intel Xeon).", "r²SCAN rough single points on the proposed forms in our DFT code, 8 runs (219 to 221 atoms): 24 to 130 s each on 16 vCPUs (AMD EPYC, Intel Xeon).", "HSE06 relaxation in our DFT code, 2 runs (219 to 220 atoms): 34 to 45 s each on one H200.", "HSE06 single point with a search for lower states in our DFT code, 4 runs (219 to 221 atoms): 36 to 45 s each on one H200.", "HSE06 relaxation in our DFT code, 6 runs (219 to 220 atoms): 22 to 52 s each on one H100.", "HISS single point with a search for lower states in our DFT code, 3 runs (219 to 220 atoms): 67 to 72 s each on one H100.", "TASK single point with a search for lower states in our DFT code, 2 runs (219 to 220 atoms): 304 to 388 s each on 16 vCPUs (AMD EPYC).", "relaxations with a learned potential, and not DFT, 5 runs (220 to 221 atoms): 5 to 18 s each on one shared H100.", "HSE06 single point with a search for lower states in our DFT code (220 atoms): 39 s on one H100.", "r²SCAN displacements of hydrogen in our DFT code (220 atoms): 384 s on 16 vCPUs (AMD EPYC).", "HSE06 relaxation in our DFT code, 3 runs (221 atoms): 468 to 592 s each on 16 vCPUs (AMD EPYC)."]}